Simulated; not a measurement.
{"formula": "Sb3SeS3", "space_group": "P-1", "property": "relaxed structure and formation energy", "method": {"name": "r²SCAN+rVV10", "program": "dft", "known_error": "On layered crystals in our tests, it missed measured formation enthalpies by 0.08 eV per atom and volumes by 1.9% on average. Its competing phases and elements may have used any of our builds. Put on one zero, their energies agreed within 0.13 meV per atom in nine of ten, but about one magnetic run in fifty ended in another state."}, "notes": ["The values with spin–orbit coupling rest on a further run, with no atom moved. All the others leave it out.", "The hull is built from a list of measured and predicted phases of these elements, in the same method. Most of those were relaxed by a learned potential and then loosely by DFT, which in a few left the potential's cell as it was.", "The states at the Fermi level are averaged over about 0.1 eV.", "A label such as Sb1 counts that element's sites, in the structure's order.", "The formation energy is relative to rhombohedral Sb, trigonal Se and orthorhombic S₈.", "Our list of phases has no other structure of this formula, so none was compared."], "values": {"formation_energy_eV_per_atom": -0.2, "energy_above_hull_meV_per_atom": 97, "cohesive_energy_eV_per_atom": 3.1, "band_gap_eV": 0.0, "states_at_fermi_level_per_eV_per_atom": 0.16, "unenhanced_sommerfeld_coefficient_mJ_per_K2_per_mol_of_atoms": 0.37, "density_g_per_cm3": 4.64, "volume_Å3_per_atom": 27.65, "magnetic_order": "none", "formation_energy_with_spin_orbit_eV_per_atom": -0.192, "band_gap_with_spin_orbit_eV": 0.0, "states_at_fermi_level_with_spin_orbit_per_eV_per_atom": 0.16, "dimensions_of_bonding": 2, "is_polar": false, "nearest_neighbours_Å": {"Sb–S": 2.46, "Sb–Se": 2.59}, "neighbours": {"Sb1": "4 S at 2.51 to 3.11 Å and 1 Se at 2.65 Å", "Sb2": "4 S (3 at 2.48 to 2.73 and 1 at 3.25 Å), 1 Sb at 3.12 Å and 1 Se at 3.36 Å [1 more S at 3.74 Å]", "Sb3": "4 S (1 at 2.46, 1 at 2.84 and 2 at 3.20 to 3.26 Å), 1 Se at 2.59 Å and 1 Sb at 3.12 Å [1 more S at 3.65 Å]", "Se": "3 Sb (1 at 2.59, 1 at 2.65 and 1 at 3.36 Å, the nearest two 95° apart)", "S1 and S3": "4 Sb (3 at 2.46 to 2.86 and 1 at 3.20 to 3.25 Å)", "S2": "4 Sb (2 at 2.48 to 2.51 and 2 at 3.11 to 3.26 Å, the nearest two 102° apart)"}, "lowest_mixture_of_other_formulas": [{"formula": "Sb2S3", "space_group": "Pnma", "share_of_atoms": 0.714, "formation_energy_eV_per_atom": -0.319, "structure_is_from": "the Materials Project"}, {"formula": "Sb2Se3", "space_group": "Pnma", "share_of_atoms": 0.238, "formation_energy_eV_per_atom": -0.289, "structure_is_from": "the Materials Project"}, {"formula": "Sb", "share_of_atoms": 0.048}], "energy_above_that_mixture_meV_per_atom": 97}, "structure": {"cell": {"a": 6.264, "b": 7.832, "c": 8.248, "alpha": 88.68, "beta": 88.69, "gamma": 73.18}, "sites": [["Sb", "2i", 0.2327, 0.3054, 0.1444], ["Sb", "2i", 0.2638, 0.3205, 0.6832], ["Sb", "2i", 0.2583, 0.8072, 0.1735], ["Se", "2i", 0.2084, 0.0671, 0.3726], ["S", "2i", 0.1848, 0.5876, 0.368], ["S", "2i", 0.1859, 0.5831, 0.8612], ["S", "2i", 0.2046, 0.1036, 0.8916]], "relaxed_in": "r²SCAN+rVV10", "before_relaxation": {"source": "a calculated one from the Alexandria database", "space_group": "P-1", "cell": {"a": 6.459, "b": 7.965, "c": 8.44, "alpha": 88.25, "beta": 89.55, "gamma": 73.31}, "sites": [["Sb", "2i", 0.2244, 0.3062, 0.1406], ["Sb", "2i", 0.2533, 0.3225, 0.6903], ["Sb", "2i", 0.2613, 0.8041, 0.175], ["Se", "2i", 0.2172, 0.0627, 0.3664], ["S", "2i", 0.1782, 0.5889, 0.3658], ["S", "2i", 0.1856, 0.5808, 0.8643], ["S", "2i", 0.1989, 0.1075, 0.9]]}}, "notes_on_the_results": {"notes": ["DFT reaches this structure both by itself and after a learned potential has taken the relaxation's first steps. No distortion of lower symmetry was looked for, except any that an order of spins or orbitals brings, so the crystal may be unstable against one.", "Through its 1 Se and 4 S, Sb1 shares edges with 7 Sb. Through their 1 Se and 4 S, Sb2 and Sb3 each share edges with 5 Sb, and corners with 4 Sb (Sb–S/Se–Sb 155 to 166°).", "The strongest bonds, judged by their lengths, form layers, and the shortest contact between those is Sb–S at 3.25 Å.", "No moments survive from a start with parallel spins.", "Its electrons could fill whole bands, but these overlap the next by at least 1.74 eV."]}, "run_times": {"relaxation_and_ground_state": ["The learned potential PET-MAD, first guess at the structure, which DFT may not use (14 atoms): 12 s on 4 vCPUs (AMD EPYC).", "r²SCAN+rVV10 single point, 2 runs (14 atoms, 24 k-points, spin-polarised): 15 to 22 s each on 4 vCPUs.", "r²SCAN+rVV10 single point (14 atoms, 90 k-points, spin-polarised, light settings): 3 s on one H100 GPU.", "r²SCAN+rVV10 single point (14 atoms, 90 k-points, light settings): 6 s on 16 vCPUs (AMD EPYC).", "r²SCAN+rVV10 relaxation, 2 runs (14 atoms): 43 s (90 k-points, 12 steps) and 55 s (120 k-points, 14 steps) on 16 vCPUs (AMD EPYC).", "r²SCAN+rVV10 relaxation, 2 runs (14 atoms): 4 s (45 k-points, 8 steps) and 7 s (240 k-points, 10 steps) on one H100 GPU.", "r²SCAN+rVV10 relaxation (14 atoms, 48 k-points, 11 steps): 80 s on 4 vCPUs (Intel Xeon 6975P-C).", "r²SCAN+rVV10 single point with band energies (14 atoms, 120 k-points, bands at 322 k-points): 4 s on one H100 GPU.", "r²SCAN+rVV10 single point with density of states (14 atoms, 48 k-points, 384-point k-mesh for the density of states): 80 s on 4 vCPUs (Intel Xeon Platinum 8488C).", "r²SCAN+rVV10+SOC single point with density of states (14 atoms, 48 k-points, 384-point k-mesh for the density of states): 44 s on 16 vCPUs (AMD EPYC).", "Together these used 53 vCPU-minutes and 19 s of an H100."]}}